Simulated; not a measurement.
{"material": "amorphous SiO₂/largely crystalline HfO₂ with an oxide layer of 75% Ge and 25% Nb", "family": "dipole layers between amorphous silica and largely crystalline hafnia", "design": {"dopant": "Nb", "codopant": "Ge", "share": 75}, "added_cations_1e14_per_cm2": {"Ge": 5.44, "Nb": 1.81}, "method": "Learned potentials made this structure. NEP89 quenched the two films, and PET-MAD relaxed them, and then, with every mass set to 25 u, melted the middle of the stack at 5000 K, held it at 3200 K for 4.5 ps, cooled it to 1400 K in 9 ps and then to 100 K, and relaxed it. r²SCAN at 500 eV (PAW, Γ point, dipole correction) then relaxed it for up to 12 steps, towards 0.12 eV/Å. Atoms tagged 0 stayed where the potentials put them, and those tagged 2 moved as one body. The undoped stacks' and crystalline oxides' values were calculated beforehand in the DFT code, with the same PAW files. A threshold shift is the vacuum step of a blank, which is the same stack with a layer of HfO₂, less this stack's.", "check_against_measurements": "This method missed its check: for six elements, differences between mean shifts were 0.32 V off, where 0.25 was allowed and predicting no change gives 0.44. That supports a large change's direction, and not its size. The other quantities are unchecked. No measured shift was compared for Ge. No measured shift was compared for Nb.", "limits": "There is no silicon channel, gate metal or fixed charge, and the layer was put at the interface by hand. The potentials have no explicit long-range electrostatics. PET-MAD's energies favour large dipoles more than r²SCAN's do, so it probably exaggerates differences between layers. The slab's free faces can set its gap. The melt's height is fixed by an assumed volume for each oxide, which the added thickness mostly repeats.", "note": "This is one small glass. Its step scatters from glass to glass by 0.6 to 1.2 V, depending on the layer, so only the mean of many is a prediction. A state's shares are as the DFT code divides it among the atoms, and another division would give other shares.", "zero_of_the_shifts": "The blank only adds HfO₂ to HfO₂, which should shift nothing, yet its vacuum step lies 0.26 ± 0.05 V from that of the stack with no layer, for an unknown cause. So the zero of these shifts is unsure by about that much, and those from the blank were mostly more negative than the measured ones. This layer's mean shift is negative from the blank and positive from the stack with no layer, so the calculation doesn't show which way it moves a threshold.", "threshold_shift_of_all_cells_V": {"mean": -0.084, "standard_error": 0.078, "cells": 128, "mean_from_the_stack_with_no_layer": 0.18}, "r2SCAN": {"vacuum_step_hafnia_less_silica_eV": -1.025, "slab_gap_eV": 3.611, "highest_filled_state_shares": {"O": 0.95, "Si": 0.0, "Hf": 0.05, "Nb": 0.0, "Ge": 0.0}, "lowest_empty_state_shares": {"O": 0.32, "Si": 0.01, "Hf": 0.01, "Nb": 0.63, "Ge": 0.02}, "threshold_shift_V": -0.344, "largest_force_left_eV_per_angstrom": 0.358, "dopants": {"Ge": {"effective_coordination_number": 4.22, "oxygen_bond_angstrom": 1.784, "share_of_its_oxygens_on_Si": 0.29, "share_of_its_oxygens_on_Hf": 0.58}, "Nb": {"effective_coordination_number": 4.52, "oxygen_bond_angstrom": 1.923, "share_of_its_oxygens_on_Si": 0.44, "share_of_its_oxygens_on_Hf": 0.22}}, "Si_O_Si_bridges": 42, "oxygens_on_one_Si": 12, "O_O_bonds": 0}, "structure_from_the_learned_potentials": {"cell_angstrom": [10.5, 10.5, 29.0], "elements": "O O Si O O O O Si Si O O Si O O O Si O O Si Si Si O O Si O O O Si O O Si Si O O O O O Si Si O O O Si Si O O Si O O Si O O O O O O O O O Si O Si Si O O O O Si Si O O Si Hf O O O Hf Hf O O O Hf O Hf O Hf Hf O O Hf Hf O O O O Hf O O O O Hf Hf O Hf Hf O O O O O O O O O Hf Hf Hf Hf O O O O O Hf O O Hf O O O O Hf O O O Hf Hf O O O Hf O O O Nb O O O O O O O Ge O Nb O O Ge O Ge Ge Ge O O Ge O O O O", "tags": "1000101110101100011011011111001100111011010100010001010111100101000010001122121211112122222221222112121221121122111212221221111111121222112212211111111111111111111111111", "positions_angstrom": [[8.209, 4.655, 11.022], [0.514, 7.755, 7.917], [7.578, 5.099, 5.955], [5.448, 2.96, 7.31], [1.237, 1.464, 9.186], [6.96, 9.418, 5.738], [8.212, 7.319, 11.457], [7.915, 0.609, 9.205], [2.575, 0.566, 9.302], [1.35, 4.02, 5.371], [2.13, 8.697, 16.36], [0.034, 3.964, 6.355], [7.822, 3.728, 14.433], [4.58, 8.254, 17.306], [3.249, 5.728, 5.601], [6.077, 6.374, 8.209], [7.47, 6.648, 5.382], [9.49, 6.3, 9.32], [0.839, 2.592, 10.262], [3.808, 7.034, 6.365], [3.936, 3.256, 11.072], [7.686, 2.05, 9.97], [5.039, 7.69, 5.536], [7.993, 9.08, 11.764], [10.31, 3.624, 9.509], [0.56, 5.579, 16.415], [7.948, 9.894, 10.351], [3.137, 8.589, 13.26], [6.71, 7.757, 7.642], [0.316, 5.029, 7.547], [3.436, 0.816, 12.186], [0.98, 9.198, 15.214], [4.504, 6.445, 7.739], [2.979, 3.756, 7.442], [4.026, 4.131, 12.394], [2.658, 0.197, 10.874], [6.639, 6.299, 9.73], [4.164, 3.02, 8.266], [8.187, 6.103, 10.244], [9.296, 8.938, 12.736], [4.05, 3.232, 5.118], [1.704, 6.224, 9.75], [5.555, 2.891, 5.703], [9.611, 7.321, 12.653], [9.461, 0.794, 8.549], [3.743, 1.508, 8.675], [9.966, 0.881, 7.02], [1.652, 9.022, 13.762], [0.534, 10.145, 6.707], [2.902, 4.169, 5.851], [2.411, 9.718, 8.446], [3.938, 9.97, 12.937], [6.595, 4.036, 5.191], [4.532, 1.78, 11.44], [0.008, 2.388, 6.743], [2.591, 1.829, 13.163], [3.873, 7.912, 14.565], [2.942, 7.628, 11.938], [0.342, 7.311, 11.636], [0.559, 6.25, 8.558], [9.084, 4.483, 5.79], [3.541, 7.761, 16.165], [1.488, 8.949, 7.361], [4.512, 3.801, 9.658], [8.576, 0.774, 6.21], [6.12, 1.372, 5.528], [6.996, 5.216, 7.491], [7.029, 0.372, 6.464], [1.769, 6.6, 11.387], [2.605, 8.134, 6.475], [6.599, 0.377, 8.089], [6.583, 7.89, 6.018], [6.871, 2.042, 18.57], [2.335, 7.348, 18.62], [6.432, 5.592, 23.874], [1.513, 0.344, 22.067], [4.368, 3.92, 19.714], [2.624, 9.091, 22.349], [2.91, 5.43, 20.154], [9.29, 3.843, 21.869], [8.625, 0.292, 14.745], [9.378, 1.004, 16.415], [6.141, 1.27, 14.088], [9.689, 3.932, 19.759], [3.99, 2.094, 23.838], [1.762, 5.407, 18.13], [0.037, 0.341, 23.455], [4.043, 0.345, 21.874], [9.238, 2.094, 23.829], [2.627, 2.094, 22.358], [7.874, 5.592, 22.346], [9.237, 5.597, 23.825], [6.433, 9.087, 23.874], [2.854, 9.192, 20.214], [1.181, 2.092, 23.882], [5.288, 0.338, 23.458], [4.04, 3.841, 21.874], [9.414, 6.138, 13.675], [8.558, 5.831, 16.34], [6.759, 3.84, 22.067], [4.081, 7.383, 19.732], [5.287, 7.339, 23.452], [0.202, 0.615, 18.193], [5.288, 3.84, 23.459], [7.876, 2.091, 22.351], [7.564, 7.472, 18.286], [5.381, 5.868, 19.446], [1.51, 3.842, 22.068], [8.178, 5.623, 20.176], [0.124, 1.987, 20.25], [9.287, 7.341, 21.862], [6.76, 0.34, 22.064], [10.213, 7.949, 17.896], [0.098, 5.727, 19.382], [6.42, 9.158, 17.76], [0.035, 3.842, 23.457], [1.5, 9.197, 18.583], [2.624, 5.594, 22.352], [1.179, 5.594, 23.876], [9.291, 0.346, 21.867], [8.124, 9.128, 20.27], [4.038, 7.339, 21.868], [6.432, 2.088, 23.878], [4.286, 0.348, 19.73], [8.088, 1.933, 20.199], [8.35, 3.779, 18.337], [9.362, 0.267, 19.8], [6.576, 9.311, 15.773], [5.356, 2.066, 20.069], [0.14, 9.11, 20.004], [0.927, 3.484, 18.459], [0.035, 7.341, 23.449], [5.331, 9.0, 19.648], [1.506, 7.342, 22.057], [3.99, 9.09, 23.824], [7.874, 9.091, 22.344], [7.014, 5.439, 18.079], [5.757, 5.604, 16.533], [6.758, 7.341, 22.056], [1.182, 9.089, 23.874], [9.172, 7.436, 19.703], [9.239, 9.092, 23.819], [3.988, 5.594, 23.829], [2.853, 2.269, 20.155], [9.506, 4.389, 15.004], [3.182, 6.211, 16.5], [1.77, 5.33, 12.344], [5.029, 3.211, 15.567], [0.559, 0.147, 15.66], [2.615, 0.514, 18.459], [0.391, 3.806, 13.883], [10.245, 8.125, 15.244], [1.45, 1.869, 19.038], [5.562, 0.494, 18.108], [2.299, 3.78, 13.389], [9.824, 2.942, 16.098], [7.393, 1.976, 16.526], [9.921, 6.94, 16.488], [5.867, 3.726, 18.333], [4.28, 4.663, 16.288], [6.579, 2.622, 15.121], [7.013, 10.263, 14.382], [3.408, 4.125, 17.827], [6.805, 9.459, 12.775], [8.939, 3.144, 10.543], [10.201, 2.2, 11.43], [2.932, 4.294, 14.984], [8.195, 0.162, 18.04], [2.249, 3.149, 10.851]]}, "structure_after_r2SCAN": {"cell_angstrom": [10.5, 10.5, 29.0], "elements": "O O Si O O O O Si Si O O Si O O O Si O O Si Si Si O O Si O O O Si O O Si Si O O O O O Si Si O O O Si Si O O Si O O Si O O O O O O O O O Si O Si Si O O O O Si Si O O Si Hf O O O Hf Hf O O O Hf O Hf O Hf Hf O O Hf Hf O O O O Hf O O O O Hf Hf O Hf Hf O O O O O O O O O Hf Hf Hf Hf O O O O O Hf O O Hf O O O O Hf O O O Hf Hf O O O Hf O O O Nb O O O O O O O Ge O Nb O O Ge O Ge Ge Ge O O Ge O O O O", "tags": "1000101110101100011011011111001100111011010100010001010111100101000010001122121211112122222221222112121221121122111212221221111111121222112212211111111111111111111111111", "positions_angstrom": [[8.228, 4.668, 11.023], [0.514, 7.755, 7.917], [7.578, 5.099, 5.955], [5.448, 2.96, 7.31], [1.248, 1.477, 9.139], [6.96, 9.418, 5.738], [8.158, 7.386, 11.299], [7.911, 0.622, 9.185], [2.571, 0.571, 9.281], [1.35, 4.02, 5.371], [2.08, 8.849, 15.954], [0.034, 3.964, 6.355], [7.678, 3.82, 14.02], [4.41, 8.327, 17.081], [3.249, 5.728, 5.601], [6.077, 6.374, 8.209], [7.47, 6.648, 5.382], [9.511, 6.282, 9.323], [0.803, 2.584, 10.212], [3.808, 7.034, 6.365], [3.916, 3.309, 11.017], [7.671, 2.076, 9.918], [5.039, 7.69, 5.536], [7.968, 8.986, 11.612], [10.286, 3.618, 9.461], [0.359, 5.671, 15.956], [7.948, 9.9, 10.263], [3.27, 8.688, 12.989], [6.71, 7.757, 7.642], [0.316, 5.029, 7.547], [3.497, 0.865, 12.099], [1.036, 9.374, 14.773], [4.504, 6.445, 7.739], [2.979, 3.756, 7.442], [3.99, 4.146, 12.355], [2.662, 0.212, 10.847], [6.62, 6.236, 9.714], [4.164, 3.02, 8.266], [8.189, 6.131, 10.251], [9.257, 9.064, 12.602], [4.05, 3.232, 5.118], [1.708, 6.255, 9.726], [5.555, 2.891, 5.703], [9.893, 7.596, 12.927], [9.461, 0.794, 8.549], [3.743, 1.508, 8.675], [9.966, 0.881, 7.02], [1.809, 9.314, 13.382], [0.534, 10.145, 6.707], [2.902, 4.169, 5.851], [2.411, 9.718, 8.446], [4.148, 10.032, 12.761], [6.595, 4.036, 5.191], [4.538, 1.839, 11.312], [0.008, 2.388, 6.743], [2.612, 1.828, 13.078], [3.87, 7.94, 14.303], [3.062, 7.699, 11.711], [0.46, 7.472, 11.73], [0.559, 6.25, 8.558], [9.084, 4.483, 5.79], [3.45, 7.837, 15.872], [1.488, 8.949, 7.361], [4.487, 3.864, 9.615], [8.576, 0.774, 6.21], [6.12, 1.372, 5.528], [6.996, 5.216, 7.491], [7.029, 0.372, 6.464], [1.814, 6.69, 11.323], [2.605, 8.134, 6.475], [6.599, 0.377, 8.089], [6.583, 7.89, 6.018], [6.618, 2.253, 18.117], [2.052, 7.562, 18.184], [6.152, 5.815, 23.396], [1.233, 0.567, 21.59], [4.174, 4.154, 19.299], [2.344, 9.314, 21.871], [2.65, 5.639, 19.671], [9.01, 4.065, 21.391], [8.416, 0.309, 14.428], [9.17, 1.113, 16.025], [6.022, 1.367, 13.668], [9.443, 4.149, 19.296], [3.709, 2.317, 23.36], [1.58, 5.583, 17.725], [-0.243, 0.563, 22.977], [3.763, 0.567, 21.396], [8.958, 2.316, 23.351], [2.347, 2.316, 21.88], [7.594, 5.814, 21.868], [8.956, 5.819, 23.347], [6.153, 9.31, 23.396], [2.589, 9.432, 19.718], [0.9, 2.315, 23.404], [5.008, 0.561, 22.98], [3.76, 4.064, 21.396], [9.33, 6.212, 13.51], [8.339, 6.005, 15.961], [6.479, 4.062, 21.589], [3.853, 7.623, 19.237], [5.007, 7.562, 22.974], [-0.04, 0.838, 17.77], [5.008, 4.063, 22.981], [7.595, 2.314, 21.873], [7.353, 7.654, 17.864], [5.136, 6.083, 19.012], [1.23, 4.065, 21.59], [7.942, 5.822, 19.7], [-0.117, 2.202, 19.814], [9.007, 7.563, 21.384], [6.48, 0.563, 21.586], [9.975, 8.207, 17.238], [-0.165, 5.967, 18.865], [6.257, 9.385, 17.478], [-0.245, 4.064, 22.979], [1.268, 9.42, 18.083], [2.344, 5.816, 21.874], [0.899, 5.817, 23.398], [9.011, 0.568, 21.389], [7.858, 9.342, 19.779], [3.758, 7.562, 21.39], [6.152, 2.311, 23.4], [4.02, 0.591, 19.274], [7.841, 2.141, 19.721], [8.138, 3.978, 17.866], [9.121, 0.476, 19.358], [6.275, 9.477, 15.481], [5.11, 2.293, 19.624], [-0.133, 9.274, 19.464], [0.698, 3.707, 18.039], [-0.245, 7.564, 22.971], [5.096, 9.255, 19.297], [1.226, 7.565, 21.579], [3.71, 9.312, 23.346], [7.594, 9.313, 21.866], [6.823, 5.644, 17.614], [5.529, 5.764, 16.077], [6.478, 7.564, 21.578], [0.901, 9.311, 23.396], [8.949, 7.637, 19.215], [8.959, 9.315, 23.341], [3.708, 5.817, 23.351], [2.602, 2.46, 19.712], [9.374, 4.451, 14.612], [2.984, 6.321, 16.18], [1.826, 5.437, 12.292], [4.89, 3.291, 15.223], [0.369, 0.166, 15.322], [2.367, 0.748, 17.969], [0.231, 3.812, 13.499], [10.451, 8.085, 14.549], [1.209, 2.087, 18.592], [5.319, 0.704, 17.686], [2.183, 3.773, 13.199], [9.685, 3.022, 15.738], [7.225, 2.115, 16.108], [9.754, 7.034, 15.972], [5.667, 3.956, 17.908], [4.114, 4.724, 15.95], [6.422, 2.737, 14.687], [6.794, 10.32, 14.055], [3.206, 4.22, 17.459], [6.722, 9.356, 12.568], [8.916, 3.16, 10.509], [10.172, 2.161, 11.357], [2.701, 4.294, 14.824], [7.964, 0.31, 17.612], [2.205, 3.183, 10.826]]}, "run_times": ["melt and quench of 2 cells with the learned potential PET-MAD, 64 runs (169 atoms): 3,325 to 6,371 s each on 4 vCPUs (AMD EPYC, Intel Xeon).", "r²SCAN relaxation, 128 runs (169 atoms): 109 to 1,990 s each on 16 vCPUs (AMD EPYC, Intel Xeon).", "HSE06 single point, 4 runs (169 atoms): 419 to 728 s each on 16 vCPUs (AMD EPYC, Intel Xeon)."]}